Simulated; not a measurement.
{"formula": "Ge", "space_group": "Fd-3m", "property": "point defect", "of": {"defect": "H on Ge's site"}, "method": {"name": "DD-RSH-CAM supercell at one k-point, with the atoms relaxed from where r²SCAN left them after a search in PBEsol, and corrected for its size, with r²SCAN's changes of energy in a larger supercell of 128 atoms", "program": "VASP 6.6.1, with our DFT code for the band gap and the permittivities, and pydefect 0.10.1 for the correction", "known_error": "This sort of defect wasn't checked systematically, but donors' levels deeper than 0.1 eV were 0.4 eV from measured ones on average, and anion vacancies' 0.2 eV; those tests had no larger supercell and no relaxation in the hybrid. This method failed a later check on impurities in Ge, which was that check's only host with a gap under 1 eV. It missed 3 of 7 measured levels, and we allowed at most a fifth. With each missed one put at a band edge, it was off by 30% of the gap on average, and a guess of mid-gap by 38%. That leaves out 23 more, which it hadn't settled or hadn't been run for."}, "notes": ["VASP then relaxed the perfect cell and five of the defect's structures in DD-RSH-CAM, on the same lattice. The perfect cell's atoms hardly moved. The valence-band top is the perfect cell's highest level, moved by r²SCAN's step from its k-point to the true top, and the gap of 0.7 eV is DD-RSH-CAM's by our DFT code. DD-RSH-CAM's share of exact exchange falls from 100% at short range to 6% at long range, which is the inverse of the crystal's electronic permittivity, and is half way between at 0.4 Å.", "Only the nearest neighbours are listed, so longer bonds may be left out."], "caution": "Some of these results are doubtful; see the notes after them.", "values": {"host_band_gap_eV": 0.69, "further_charges_may_be_stable": true}, "structure": {"origin_choice": 2, "cell": {"a": 5.673}, "sites": [["Ge", "8a", 0.125, 0.125, 0.125]], "relaxed_in": "r²SCAN", "starting_structure": "a measured one from the Crystallography Open Database"}, "ground_state": {"method": "r²SCAN", "program": "our DFT code", "energy_above_hull_meV_per_atom": 0, "magnetic_order": "none"}, "notes_on_the_results": {"notes": ["Charges from +1 to −3 were calculated, in a supercell of 54 atoms whose images lie 12.0 Å apart. There, at one mean-value k-point, away from Γ, VASP relaxed 19 defect structures with PBEsol, and then, with r²SCAN, the best at each charge that the defect held. A relaxation stops, often at its first step in the second functional, once it is predicted to gain under 4 meV more in the first or 8 meV in the second, and that gain is counted. One that runs out of steps may have up to 50 meV left. The size correction (after Kumagai and Oba) uses a static permittivity of 17.5. Across a direct gap of only 0.37 eV that permittivity may be too large, and so the correction too small.", "A carrier that is widely spread in r²SCAN isn't shown to be localised in the hybrid. In so small a cell its exchange with itself and the size correction then make its level too deep, so that isn't settled. In our tests such acceptors came out 0.15 to 0.35 eV deeper than measured.", "A charge of +1 isn't counted, since its last carriers may belong to the host, and stay near the defect only in so small a cell. But it may be a real state of the defect.", "With r²SCAN, VASP also relaxed the states that are stable or nearly so in a larger supercell, of 128 atoms whose images lie 16.0 Å apart, and corrected them likewise. That changed their energies by +0.18 eV at +1, +0.17 eV at 0, +0.22 eV at −1, +0.11 eV at −2 and +0.19 eV at −3. DD-RSH-CAM wasn't run in that cell, and its energies at those charges are given the same changes. A still larger cell might move a level by up to as much again, either way.", "As the Fermi level rises through the gap, the defect's charge seems to go from +1 to 0, then −1, then −2, then −3. (+1/0) isn't settled, and came out 0.09 eV above the valence-band top and 0.60 eV below the conduction-band bottom. (0/−1) isn't settled, and came out 0.25 eV above the valence-band top and 0.44 eV below the conduction-band bottom. (−1/−2) lies 0.62 eV above the valence-band top and 0.07 eV below the conduction-band bottom. (−2/−3) lies 0.62 eV above the valence-band top and 0.06 eV below the conduction-band bottom.", "Counting from the valence-band top, the study from r²SCAN's energies, in HSE06's gap of 0.8 eV, has (0/−1) at 0.12 eV; (−1/−2) at 0.31 eV; (−2/−3) at 0.58 eV. That puts (0/−1) 0.64 eV, (−1/−2) 0.45 eV and (−2/−3) 0.18 eV below HSE06's conduction-band bottom.", "At a charge of +1, it has 1 Ge at 1.56 Å, where Ge had 4 Ge at 2.46 Å (of which 3 Ge are now 2.68 to 3.17 Å away), and lies 1.0 Å off the site. At a charge of 0, with one unpaired electron and 54% of the atoms' spin on three Ge, it has 2 Ge at 1.55 to 2.52 Å, where Ge had 4 Ge at 2.46 Å (of which 2 Ge are now 3.00 Å away), and lies 1.0 Å off the site. At a charge of −1, it has 2 Ge at 1.56 to 2.27 Å, where Ge had 4 Ge at 2.46 Å (of which 2 Ge are now 2.91 Å away), and lies 1.0 Å off the site. At a charge of −2, with one unpaired electron and 42% of the atoms' spin on two Ge, it has 2 Ge at 1.58 to 2.19 Å, where Ge had 4 Ge at 2.46 Å (of which 2 Ge are now 2.82 Å away), and lies 1.1 Å off the site. At a charge of −3, it has 3 Ge at 1.54 to 2.60 Å, where Ge had 4 Ge at 2.46 Å (of which 1 Ge is now 2.78 Å away), and lies 1.2 Å off the site.", "The defect's own relaxation in DD-RSH-CAM gained 0.02 eV at +1, 0.03 eV at 0, 0.04 eV at −1, 0.02 eV at −2 and 0.01 eV at −3.", "The following capture's numbers are only for information, and aren't settled, since its level isn't. At a charge of 0 the defect can capture an electron from the conduction-band bottom, which frees 0.44 eV. The atoms then move, by 7.1 amu^½ Å in mass-weighted distance, and give 0.27 eV to phonons, so the emission peaks at 0.16 eV. By the forces that set off that motion, the phonons' mean energy is 21 meV, and so the Huang–Rhys factor is 13. That makes the band 0.18 eV wide at half its height in the cold, and 0.29 eV at 300 K. The two states' parabolas cross 0.02 eV up, which is the classical barrier to capture without light. Any error in DD-RSH-CAM's gap passes into these energies.", "That near the conduction-band bottom, and at so high a charge, (−1/−2) and (−2/−3) may not lie in the gap at all, given the error of the correction for the cell's size.", "The charge −2 is stable by only 0.01 eV, which is within this method's error, so it may not be stable at all.", "The functionals r²SCAN, HSE06 and DD-RSH-CAM agree that this defect can turn negative (an acceptor level), but not on its charges: in r²SCAN and DD-RSH-CAM it is stable at a charge of 0, −1, −2 and −3; in HSE06 at 0, −1 and −3. A level counts here however deep it is, and needn't dope the crystal. Further charges may be stable in each. Of the levels that can be compared, (−1/−2) differs most: r²SCAN and DD-RSH-CAM put it 40% and 90% of the way up their gaps, and differ by 50% of the gap. Levels that aren't settled in HSE06 or DD-RSH-CAM are left out of this comparison, and the functionals may differ more on those. These results aren't independent: each hybrid starts from r²SCAN's structures and spins and tries no other charge, and r²SCAN takes HSE06's band edges.", "Across a series of dopants on Ge's site in this crystal, r²SCAN, HSE06 and DD-RSH-CAM mostly agree on the trend of the levels that all three give as values. Among 17 dopants, 51 pairs of those levels have the same charges and lie at least 5% of the gap apart in some functional, and all three put 48 of these pairs in the same order. That leaves out any level that one of them doesn't settle, on which they may agree less. On whether a dopant can turn positive, negative, both or neither anywhere in the gap, they agree for 21 of the 24 whose stable charges all three give.", "The remaining notes are on the crystal's structure and ground state.", "In r²SCAN, a gap as narrow as this crystal's is often half the real one, or less."]}, "run_times": {"this_property": ["Our DFT code, r²SCAN DFPT permittivity and Born charges with their ground state (2 atoms, 9×9×9 k-mesh, further k-points of its own for the field's response): 17 s on 4 vCPUs (Intel Xeon).", "Our DFT code, RPA@r²SCAN dielectric matrix at one q-point with its ground state (2 atoms, 2×2×2 k-mesh, 410 empty bands, 150 eV screening cutoff): 4 s on 4 vCPUs (Intel Xeon).", "Our DFT code, DD-RSH-CAM single point (2 atoms, 7×7×7 k-mesh): 5 s on 16 vCPUs (AMD EPYC).", "Our DFT code, DD-RSH-CAM's screened stand-in single point with band energies (2 atoms, 7×7×7 k-mesh, bands at 3 k-points): 13 s on 16 vCPUs (AMD EPYC).", "Our DFT code, r²SCAN single point (2 atoms, 6×6×6 k-mesh): 4 s on 4 vCPUs (Intel Xeon).", "Our DFT code, HSE06 single point with band energies (2 atoms, 7×7×7 k-mesh, bands at 3 k-points): 10 s on 16 vCPUs (AMD EPYC).", "Our DFT code, r²SCAN single point with band energies (2 atoms, 7×7×7 k-mesh, bands at 4 k-points): 5 s on 4 vCPUs (Intel Xeon).", "Our DFT code, r²SCAN DFPT Γ-point phonons, permittivity and Born charges with their ground state (2 atoms, 9×9×9 k-mesh, further k-points of its own for the field's response): 20 s on 4 vCPUs (Intel Xeon).", "pydefect, finite-size charge corrections, 30 runs: 1 to 3 s each on 4 vCPUs (AMD EPYC), summing to 58 s.", "Its runs, timed or not, include those on the perfect crystal, and the semilocal search for the defect's structures."]}}